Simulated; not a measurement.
{"formula": "C5H3Ag2N3O5", "space_group": "P2_1/c", "property": "band gap", "method": {"name": "HSE06, without phonons or spin–orbit coupling, but for the values that name the coupling", "program": "dft", "known_error": "In our tests on 80 compounds of Cu or Ag, HSE06 missed the measured gap by 0.35 eV on average, and was usually too narrow."}, "notes": ["HSE06's band edges were sought on its k-mesh, at points where the ground state's bands lie at or near their edges, and where its own levels pointed to a narrower gap. So a place that symmetry doesn't fix is usually taken from those bands, and is only rough.", "Coordinates of k are in the reciprocal axes of the conventional cell."], "caution": "The crystal's structure or ground state is in some doubt; see the notes after the results.", "values": {"band_gap_eV": 3.02, "gap_type": "direct", "valence_top_at": "near k = (0, 0.43, 0)", "conduction_bottom_at": "near k = (0, 0.43, 0)", "least_direct_gap_eV": 3.02, "band_gap_with_spin_orbit_eV": 2.99}, "structure": {"cell": {"a": 9.006, "b": 5.807, "c": 14.67, "beta": 93.72}, "sites": [["Ag", "4e", 0.1385, 0.1675, 0.1861], ["Ag", "4e", 0.2558, 0.4959, 0.3196], ["C", "4e", 0.0152, 0.6702, 0.1325], ["C", "4e", 0.134, 0.612, 0.0686], ["C", "4e", 0.1688, 0.7278, 0.503], ["C", "4e", 0.3037, 0.1352, 0.5134], ["C", "4e", 0.3314, 0.5222, 0.9447], ["O", "4e", 0.0198, 0.0239, 0.3101], ["O", "4e", 0.0416, 0.1322, 0.8786], ["O", "4e", 0.3051, 0.6517, 0.7282], ["O", "4e", 0.457, 0.1291, 0.738], ["O", "4e", 0.4574, 0.6067, 0.6202], ["N", "4e", 0.2033, 0.0919, 0.5744], ["N", "4e", 0.2646, 0.7271, 0.9401], ["N", "4e", 0.4352, 0.6293, 0.7024], ["H", "4e", 0.1153, 0.5613, 0.5002], ["H", "4e", 0.3625, 0.2019, 0.0191], ["H", "4e", 0.4084, 0.0171, 0.393]], "relaxed_in": "r²SCAN+rVV10", "starting_structure": "a measured one from the Crystallography Open Database"}, "ground_state": {"method": "r²SCAN+rVV10", "program": "dft", "energy_above_hull_meV_per_atom": 451, "band_gap_eV": 1.78, "magnetic_order": "none"}, "notes_on_the_results": {"notes": ["The gap with spin–orbit coupling is HSE06's, less the 0.03 eV that the coupling takes from the gap in r²SCAN on this structure.", "The remaining notes are on the crystal's structure and ground state.", "Its volume ends 5% smaller than in the measured structure from which it began."]}, "run_times": {"this_property": ["HSE06 single point with band energies (72 atoms, 18 k-points, bands at 9 k-points): 47 s on 32 vCPUs (AMD EPYC).", "r²SCAN single point, 2 runs (72 atoms): 13 s (12 k-points) and 17 s (60 k-points) on 16 vCPUs (AMD EPYC).", "r²SCAN single point with band energies, 3 runs (72 atoms, 12 k-points): from 15 s (bands at 8 k-points) to 29 s (bands at 43 k-points) on 16 vCPUs (AMD EPYC), summing to 72 s.", "r²SCAN+SOC single point with band energies (72 atoms, 12 k-points, with a search for the band edges over many further k-points): 44 s on 16 vCPUs (AMD EPYC).", "Together these used 64 vCPU-minutes.", "Of these, the runs added for a study of the band edges with spin–orbit coupling (methods run: r²SCAN, r²SCAN+SOC) used 39 vCPU-minutes.", "A calculation may also rest on runs that weren't added for it."]}}